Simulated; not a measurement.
{"formula": "C11H17Br2N3Zn", "space_group": "P-1", "property": "point defect", "of": {"defect": "C vacancy", "site": ["C", "2i", 0.4314, 0.6871, 0.8713]}, "method": {"name": "r²SCAN+rVV10 supercell at one k-point, searched from several starting structures in PBEsol, corrected for its size, and set against HSE06's band edges", "program": "VASP 6.6.1, with our DFT code for the band edges and the permittivity, and pydefect 0.10.1 for the correction"}, "notes": ["Only the nearest neighbours are listed, so longer bonds may be left out.", "The remaining notes are on the crystal's structure and ground state.", "In a crystal of molecules, the gap in r²SCAN+rVV10 was typically 35 to 45% narrower than by G₀W₀ in our tests."], "caution": "Some of these results are doubtful; see the notes after them.", "structure": {"cell": {"a": 7.49, "b": 8.925, "c": 11.738, "alpha": 98.19, "beta": 103.92, "gamma": 112.09}, "sites": [["N", "2i", 0.0638, 0.2141, 0.2663], ["N", "2i", 0.0711, 0.9341, 0.3135], ["N", "2i", 0.354, 0.2714, 0.1163], ["H", "2i", 0.0547, 0.6077, 0.7375], ["H", "2i", 0.027, 0.4053, 0.5779], ["H", "2i", 0.0097, 0.3318, 0.0625], ["H", "2i", 0.0686, 0.142, 0.9774], ["H", "2i", 0.1345, 0.5439, 0.1424], ["H", "2i", 0.1944, 0.8367, 0.6809], ["H", "2i", 0.2159, 0.7803, 0.3332], ["H", "2i", 0.2093, 0.4689, 0.3378], ["H", "2i", 0.254, 0.0651, 0.9685], ["H", "2i", 0.2743, 0.254, 0.9274], ["H", "2i", 0.3178, 0.3454, 0.5546], ["H", "2i", 0.3491, 0.0957, 0.6157], ["H", "2i", 0.3396, 0.616, 0.7781], ["H", "2i", 0.3884, 0.5022, 0.0794], ["H", "2i", 0.3826, 0.6118, 0.9336], ["H", "2i", 0.4123, 0.8017, 0.8927], ["H", "2i", 0.4496, 0.5045, 0.2344], ["Zn", "2i", 0.2801, 0.119, 0.2468], ["C", "2i", 0.0486, 0.3011, 0.6058], ["C", "2i", 0.0793, 0.8756, 0.6982], ["C", "2i", 0.0828, 0.0311, 0.6715], ["C", "2i", 0.0882, 0.8021, 0.3458], ["C", "2i", 0.0829, 0.3798, 0.2575], ["C", "2i", 0.1312, 0.4206, 0.1442], ["C", "2i", 0.2095, 0.2672, 0.5923], ["C", "2i", 0.2275, 0.1289, 0.6257], ["C", "2i", 0.2294, 0.1772, 0.9898], ["C", "2i", 0.3388, 0.4326, 0.1447], ["C", "2i", 0.4314, 0.6871, 0.8713], ["Br", "2i", 0.3534, 0.8959, 0.1439], ["Br", "2i", 0.4313, 0.7145, 0.5709]], "relaxed_in": "r²SCAN+rVV10", "starting_structure": "a measured one from the Crystallography Open Database"}, "values": {"stable_charges": null, "transition_levels": null, "formation_energy_with_fermi_level_at_valence_band_top_eV": null, "formation_energy_with_fermi_level_in_mid_gap_eV": null}, "ground_state": {"method": "r²SCAN+rVV10", "program": "our DFT code", "energy_above_hull_meV_per_atom": 161, "magnetic_order": "none"}, "notes_on_the_results": {"notes": ["Charges from +2 to −2 were calculated, in a supercell of 136 atoms whose images lie 9.2 Å apart. There, at one mean-value k-point, away from Γ, VASP relaxed 17 defect structures with PBEsol, and then, with r²SCAN+rVV10, the best at each charge that the defect held. A relaxation stops, often at its first step in the second functional, once it is predicted to gain under 4 meV more in the first or 8 meV in the second, and that gain is counted. One that runs out of steps may have up to 50 meV left. The size correction (after Kumagai and Oba) uses a static permittivity of 3.6 to 4.4 by axis. Of three sites it is on the one that is lowest at a charge of 0, by 0.52 and 2.24 eV in PBEsol. Its other charges were started only there, and on another site its levels may differ. Of the eleven sites that C has, only three were calculated.", "The band edges are HSE06's, by our DFT code, 3.5 eV apart. Aligned by the mean electrostatic potential, HSE06's valence-band top lies 0.60 eV below r²SCAN+rVV10's, and its conduction-band bottom 0.43 eV above r²SCAN+rVV10's, whose gap is 2.50 eV with the supercell's settings. Unless it is said below, a deep level stays put while those edges move, so its depth changes by that edge's shift.", "The defect's levels aren't settled, since at a charge of +2 the whole cell rearranged. Started from the same rearrangement, the perfect supercell gains nothing that matters in PBEsol, so the rearrangement is the defect's own, and reaches too far for this cell.", "The study goes on without counting those runs of the defect, so none of the numbers below is settled. The perfect crystal itself may gain by the distortion that one of the defect's states sets off. The states that are counted give no level in the gap.", "At a charge of 0, one H atom nearby moves 1.9 Å, into the empty site, and then has 1 H at 0.76 Å, while one other H atom moves 1.5 Å, and 4 atoms have between them formed 1 H–H bond of 0.76 Å and 1 H–N bond of 1.02 Å.", "Formation energy, not settled: 0.25 eV with the Fermi level in mid-gap (0.25 eV at the valence-band top and 0.25 eV at the conduction-band bottom), with a chemical potential, counted from the element at 0 K, of 0.00 eV for C, in equilibrium with elemental C, solid CH₄ from the Materials Project, solid NH₄Br from the Materials Project, solid Zn(NH₃)₂Br₂ (structure by analogy) and solid Zn(NH₃)₂(NH₂)Br from OQMD. By these energies the crystal can't form from Br₂, H₂ and N₂ at 1000 K and 1 bar (−1.08 eV for Br, −0.71 eV for H and −1.03 eV for N), so, of the growths that its competing phases allow, the one that needs the least of those gases is taken, whether or not it is the best. These energies put the crystal 161 meV per atom above its competing phases of other formulas, so it is taken as level with them, which narrows the chemical potentials' range or fixes them.", "At a charge of +2 and 0 at least one starting structure didn't settle, or rearranged the whole cell, and is left out.", "These further numbers aren't settled. Another state at a charge of +2 isn't counted, since the whole cell rearranged. If it is counted, then by r²SCAN+rVV10's own states, at +2 and 0, (+2/0) lies 0.15 eV above the valence-band top.", "The remaining notes are on the crystal's structure and ground state.", "Its volume ends 6% smaller than in the measured structure from which it began. The calculation leaves out thermal and zero-point expansion."], "on_the_method": {"known_error": "This sort of defect wasn't checked systematically, but donors' levels deeper than 0.1 eV were 0.4 eV from measured ones on average, and anion vacancies' 0.6 eV; formation energies were 0.5 eV off for Schottky and Frenkel pairs, nearly all in halides, and a like calculation of neutral oxygen vacancies was 0.8 eV off."}}, "run_times": {"this_property": ["Our DFT code, r²SCAN single point, 2 runs (68 atoms): 15 s (18 k-points) and 38 s (60 k-points) on 16 vCPUs.", "Our DFT code, r²SCAN single point with band energies, 4 runs (68 atoms): from 8 s (18 k-points, bands at 15 k-points) to 25 s (40 k-points, bands at 4 k-points) on 16 vCPUs, summing to 67 s.", "Our DFT code, HSE06 single point with band energies (68 atoms, 18 k-points, bands at 2 k-points): 5.5 min on 32 vCPUs (Intel Xeon).", "Our DFT code, r²SCAN DFPT Γ-point phonons, permittivity and Born charges with their ground state (68 atoms, 24 k-points, further k-points of its own for the field's response): 6.7 min on 16 vCPUs (Intel Xeon).", "pydefect, finite-size charge corrections, 18 runs: 2 to 3 s each on 4 vCPUs, summing to 47 s.", "Its runs, timed or not, include those on the perfect crystal, and any on an element, but not those behind its hull of competing phases."]}}